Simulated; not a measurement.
{"formula": "ZrMn6GaSn5", "space_group": "P-6m2", "property": "relaxed structure and formation energy", "method": {"name": "r²SCAN", "program": "dft", "known_error": "On magnetic metals in our tests, it missed measured formation enthalpies by 0.08 eV per atom and volumes by 2% on average. Its competing phases and elements may have used any of our builds. Put on one zero, their energies agreed within 0.13 meV per atom in nine of ten, but about one magnetic run in fifty ended in another state."}, "notes": ["A learned potential took the relaxation's first steps, and DFT finished it. No distortion of lower symmetry was looked for, except any that an order of spins or orbitals brings, so the crystal may be unstable against one.", "The values with spin–orbit coupling rest on a further run, with no atom moved and the spins started along c. All the others leave it out.", "The hull is built from a list of measured and predicted phases of these elements, in the same method. Most of those were relaxed by a learned potential and then loosely by DFT, which in a few left the potential's cell as it was.", "In our tests the cohesive energies of 22 transition metals missed by 0.4 eV per atom on average, and a compound carries its elements' errors in proportion.", "The states at the Fermi level are averaged over about 0.1 eV.", "A label such as Sn1 counts that element's sites, in the structure's order.", "Our list of phases has no other structure of this formula, so none was compared.", "The relaxed crystal is itself among the listed phases, one from the Materials Project.", "r²SCAN puts grey tin, the reference for Sn, about 0.1 eV per atom too far below white tin, the metal (against the real difference in Mehl et al., arXiv:2010.07168). So a metal's formation energy can be about 0.1 eV too high for each Sn atom, as our fit to measured intermetallics also finds, with a wide scatter. That changes its energy above the hull only where elemental Sn is a competing phase.", "r²SCAN can give a metal moments that are too large, or that the real one lacks, and can choose the wrong order.", "r²SCAN's large moments on Mn made several metals' volumes over 5% too large in our tests."], "caution": "Some of these results are doubtful; see the notes after them.", "values": {"formation_energy_eV_per_atom": -0.159, "energy_above_hull_meV_per_atom": 18, "cohesive_energy_eV_per_atom": 3.56, "band_gap_eV": 0.0, "states_at_fermi_level_per_eV_per_atom": 0.57, "unenhanced_sommerfeld_coefficient_mJ_per_K2_per_mol_of_atoms": 1.33, "density_g_per_cm3": 7.63, "volume_Å3_per_atom": 18.15, "magnetic_order": "antiferromagnetic", "kind_of_order_is_decided_in_this_method": true, "net_moment_μB_per_formula_unit": 0.0, "formation_energy_with_spin_orbit_eV_per_atom": -0.158, "band_gap_with_spin_orbit_eV": 0.0, "states_at_fermi_level_with_spin_orbit_per_eV_per_atom": 0.56, "dimensions_of_bonding": 3, "is_polar": false, "nearest_neighbours_Å": {"Mn–Ga": 2.66, "Mn–Sn": 2.69, "Zr–Sn": 2.97}, "neighbours": {"Zr": "5 Sn (2 at 2.97 and 3 at 3.18 Å), 3 Ga at 3.18 Å and 12 Mn at 3.49 Å", "Mn": "1 Ga at 2.66 Å, 5 Sn at 2.69 to 2.87 Å, 4 Mn (2 at 2.70 and 2 at 2.81 Å) and 2 Zr at 3.49 Å [distorted icosahedron]", "Ga": "6 Mn at 2.66 Å, 3 Sn at 3.18 Å and 3 Zr at 3.18 Å", "Sn1": "6 Mn at 2.81 Å and 9 Sn (3 at 3.18 and 6 at 3.53 Å)", "Sn2": "6 Mn at 2.69 Å, 3 Ga at 3.18 Å and 3 Zr at 3.18 Å", "Sn3": "6 Mn at 2.85 Å and 9 Sn (3 at 3.18 and 6 at 3.53 Å)", "Sn4": "6 Mn at 2.87 Å, 1 Zr at 2.97 Å and 7 Sn (1 at 3.05 and 6 at 3.53 Å)"}, "lowest_mixture_of_other_formulas": [{"formula": "Mn3Sn2", "space_group": "Pnma", "share_of_atoms": 0.385, "formation_energy_eV_per_atom": -0.062, "structure_is_from": "the Materials Project"}, {"formula": "Mn3Ga", "space_group": "I4/mmm", "share_of_atoms": 0.308, "formation_energy_eV_per_atom": -0.172, "structure_is_from": "the Materials Project"}, {"formula": "ZrSn2", "space_group": "Fddd", "share_of_atoms": 0.231, "formation_energy_eV_per_atom": -0.434, "structure_is_from": "the Materials Project"}, {"formula": "Sn", "share_of_atoms": 0.077}], "energy_above_that_mixture_meV_per_atom": 18}, "structure": {"cell": {"a": 5.506, "c": 8.987}, "sites": [["Zr", "1a", 0, 0, 0], ["Mn", "6n", 0.4966, 0.5034, 0.2395], ["Ga", "1c", "1/3", "2/3", 0], ["Sn", "1d", "1/3", "2/3", 0.5], ["Sn", "1e", "2/3", "1/3", 0], ["Sn", "1f", "2/3", "1/3", 0.5], ["Sn", "2g", 0, 0, 0.3302]], "relaxed_in": "r²SCAN", "before_relaxation": {"source": "a calculated one from the Materials Project", "space_group": "P-6m2", "cell": {"a": 5.352, "c": 8.906}, "sites": [["Zr", "1a", 0, 0, 0], ["Mn", "6n", 0.4969, 0.5031, 0.2423], ["Ga", "1c", "1/3", "2/3", 0], ["Sn", "1d", "1/3", "2/3", 0.5], ["Sn", "1e", "2/3", "1/3", 0], ["Sn", "1f", "2/3", "1/3", 0.5], ["Sn", "2g", 0, 0, 0.3273]]}}, "notes_on_the_results": {"notes": ["The formation energy is relative to ω-Zr (lower in r²SCAN than its usual form), antiferromagnetic δ-Mn (lower in r²SCAN than its usual form), α-Ga and grey Sn.", "In its magnetic order, a distortion strains the crystal by up to 0.4% and shifts atoms by up to 0.08 Å, which is averaged out in the structure that is given."]}, "run_times": {"relaxation_and_ground_state": ["The learned potential PET-OMat, first guess at the structure, which DFT may not use (13 atoms): 11 s on 4 vCPUs (Intel Xeon).", "r²SCAN single point, 2 runs (13 atoms, spin-polarised): 1.9 min (75 k-points) and 2.0 min (245 k-points, light settings) on 4 vCPUs.", "r²SCAN relaxation, 3 runs (spin-polarised): from 2.4 min (13 atoms, 245 k-points, 9 steps) to 6.2 min (26 atoms, 90 k-points, 6 steps) on 4 vCPUs (Intel Xeon), summing to 11 min.", "r²SCAN relaxation, 2 runs (26 atoms, spin-polarised, 5 steps): 58 s (147 k-points) and 2.0 min (96 k-points) on 16 vCPUs (AMD EPYC).", "r²SCAN single point, 14 runs (spin-polarised): from 18 s (13 atoms, 245 k-points, light settings) to 5.4 min (26 atoms, 300 k-points) on 4 vCPUs, summing to 19 min.", "r²SCAN single point, 2 runs (spin-polarised, light settings): 4 s (26 atoms, 144 k-points) and 4 s (13 atoms, 245 k-points) on one H100 GPU.", "r²SCAN single point, 6 runs (spin-polarised): from 18 s (13 atoms, 245 k-points, light settings) to 2.2 min (26 atoms, 300 k-points) on 16 vCPUs, summing to 5.1 min.", "r²SCAN single point with band energies (26 atoms, 300 k-points, bands at 108 k-points, spin-polarised): 9 s on one H100 GPU.", "r²SCAN single point with density of states (26 atoms, 48 k-points, 384-point k-mesh for the density of states, spin-polarised): 1.9 min on 16 vCPUs (AMD EPYC).", "r²SCAN+SOC single point with density of states (26 atoms, 48 k-points, 384-point k-mesh for the density of states): 30 min on 16 vCPUs (AMD EPYC).", "Together these used 13 vCPU-hours and 17 s of an H100."]}}